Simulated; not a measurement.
{"title": "Selective deposition: the packing of a layer of PhCOOH [benzoic acid] on bare Cu(111)", "series": [{"series": "Selective deposition: a layer of PhCOOH [benzoic acid] on each surface", "what_changes": "the surface"}, {"series": "Selective deposition: a layer of each inhibitor on bare Cu(111)", "what_changes": "the inhibitor"}], "layer": "a layer of C₇H₅O₂ from PhCOOH, held by O–Cu bonds", "equation": "PhCOOH → C₇H₅O₂* + ½ H₂", "notation": "A star marks what is bound to the surface.", "method": {"slab": "The slab was cut from the bulk crystal, with 4 atomic layers. The lowest 2 are held at the bulk's places. Its pattern was then repeated in a wider cell. For this record DFT relaxed all but the 54 held atoms of the slab's 108 (Cu₁₀₈), in a periodic cell of 13.08 by 13.08 Å at 120° (1.48 nm²) that is 27.5 Å high.", "dft": "Plane-wave PAW DFT, with a cutoff of 540 eV (around which the plane waves fade out), a 2×2 mesh of k-points shifted from Γ by 0.5 and 0.5 of a step, Gaussian smearing of 0.2 eV and a dipole correction. Each gas is one molecule in a box, at the same cutoff. Structures were converged on r²SCAN+rVV10's own forces, nearly always to 0.04 eV/Å, and to 0.1 unless a doubt says otherwise, by our optimiser, in which a learned potential only chooses the next point. Each energy is then a single point with a search for lower electronic states, magnetic ones included. The values in optB88-vdW, rev-vdW-DF2 and RPBE are such single points on r²SCAN+rVV10's structures, and not those methods' own minima or saddles. RPBE has no dispersion term, so can put a state that dispersion binds, as it does a large adsorbed molecule, far too high.", "form": "Its form is the product of a first reaction on the clean face: scission of its O–H bond. The hydrogen that it leaves on the face is taken to go as H₂, with no barrier calculated. The fragment may well go on to lose more, which this layer leaves out.", "search": "Molecules were added one at a time, from 885 starts in all, which the potential PET-MAD (PET-MAD-S 1.6, learned from r²SCAN without spin), with D3(BJ) added, relaxed and ranked. The molecules could change their sites, and evenly spaced starts were tried too. The best were also annealed from 450 K with a second learned potential. At each listed coverage DFT took a few steps from the best few of each search, and relaxed the lowest. A lower packing may exist.", "lower_forms": "In r²SCAN+rVV10, the search for a precursor's reactions on this layer found the layer with a hole 0.14 eV lower. DFT relaxed each such form, in which molecules or protons have moved. The energies below are the lowest forms', but the structures, their other properties and the run times are the first search's. RPBE wasn't run on all those forms, so some energies lack it."}, "known_errors": ["This method's transition states missed our check against measurements: r²SCAN+rVV10 put 18 of 19, mostly of small molecules on silicon and metals, lower against the gas than experiments do, and was off by 0.38 eV on average (76% of their mean size, or 3.7 decades in a rate at 250 °C), and rev-vdW-DF2 by 0.30 eV (59%). A second check judged r²SCAN+rVV10's mean errors by pass marks that we fixed beforehand. Its measurements are mostly of small molecules, and its desorptions mostly of weakly bound ones, near 200 K. The 55 free-energy barriers to desorption from metals were 22% off, mostly too high, which passes, but is no better than guessing one value for all (rev-vdW-DF2 was 30% off, mostly too low, and misses). Without Au and Ag r²SCAN+rVV10's error is 32%, which would miss. The 31 on bare oxides and graphite were 18% off, which passes (rev-vdW-DF2 was 29% off, and misses). The 20 prefactors of desorption were 1.5 decades off, mostly too high, which only just passes, but is no better than guessing one value for all. The 16 free-energy barriers to a first reaction on metals were 26% off, mostly too low, which misses (rev-vdW-DF2 was 26% off, mostly too low, and misses). The 14 free-energy barriers to a layer's decomposition on metals were 51% off, mostly too high, which misses, and is no better than guessing one value for all (rev-vdW-DF2 was 50% off, and misses). The worst was four times too high, in a perfect layer that left its fragments no free site, and 3 more layers gave no value. The 10 chances that a precursor reacts at a collision were 4.2 decades off, too high in 8, which misses, and is no better than guessing one value for all (rev-vdW-DF2 was 4.0 decades off, too high in 8, and misses). About half of those references are our estimates from the dose that saturates a face, whereas the calculation is for its best site. The 12 chances that H₂ or CH₄ reacts at a collision with a metal were 1.6 decades off, too high in 12, which passes (rev-vdW-DF2 was 1.0 decades off, too high in 10, and passes). The 43 full layers' densities were 27% off, which misses. On metals the outcome was right for 42 of 43 molecules that react on heating, and 18 of 27 that leave whole, which misses. Another 5 of its slowest cases hadn't ended. No rate was checked for a precursor of Mo, Ru or Hf, on a native oxide, or for any precursor on a layer.", "Of 30 random early layers that were searched again, twice as hard and from another seed, 28 (nine on conductors) were compared in r²SCAN+rVV10, as the other two had since been given another form. The full layer's count changed in 10 (36%), by one molecule in seven and by two in three, so its density is rough. At the same coverage the mean energy of adding moved by 0.05 eV on average (4% of its mean size), either way. The first molecule's moved by over 0.1 eV in five, and by 0.69 eV (32%) at most.", "Every molecule takes one form, that of the first on the clean face, and counts only if it lies about as close to the face as that. Later reactions, such as further bonds to the face or cross-links, are left out, as are the barriers to adding each molecule. The cell holds a whole number of molecules, so the density comes in steps of 0.67 per nm². A real layer has disorder and gaps that so small a cell can't show.", "Energies are electronic ones, extrapolated to no smearing, with no zero-point, thermal or entropy terms and no spin–orbit coupling. They hold for this slab and coverage, and the slab's size wasn't varied for this case.", "These are calculated steps on ideal slabs, and no forecast of whether or where a film grows, even where the methods agree. A rule that we built on such steps called 22 of 50 published cases of selective deposition rightly (44%), where always saying “no selectivity” gets 25."], "coverages": {"about": "An energy of adding is the equation's, for each molecule that was added since the row before, and is negative where that is favourable. Heights are those of each molecule's top atom above the clean face's four highest heavy atoms. The hidden share and the widest opening (a circle's diameter) are of the molecules' van der Waals spheres, seen from straight above. The spacing is the mean distance to the nearest molecule's foot. Charges are Bader's, for each molecule's largest fragment. All but the energies are r²SCAN+rVV10's.", "in_order": [{"molecules": 0, "per_nm2": 0.0, "dipole_e_Å": 0.01, "work_function_eV": 4.94}, {"molecules": 1, "per_nm2": 0.7, "energy_of_adding_eV": {"r²SCAN+rVV10": -0.91, "rev-vdW-DF2": -0.62, "optB88-vdW": -0.77, "RPBE": 0.12}, "bonds_to_the_face": {"O–Cu": {"for_each_molecule": 2.0, "mean_Å": 1.95}}, "heights_Å": [8.0], "spacing_Å": 13.1, "hidden_share": 0.13, "widest_opening_Å": 9.9, "charge_e": -0.66, "dipole_e_Å": 0.38, "work_function_eV": 4.5}, {"molecules": 2, "per_nm2": 1.3, "bonds_to_the_face": {"O–Cu": {"for_each_molecule": 2.0, "mean_Å": 1.96}}, "heights_Å": [7.9, 7.9], "spacing_Å": 3.2, "hidden_share": 0.27, "widest_opening_Å": 7.4, "charge_e": -0.66, "dipole_e_Å": 0.63, "work_function_eV": 4.2}, {"molecules": 3, "per_nm2": 2.0, "bonds_to_the_face": {"O–Cu": {"for_each_molecule": 2.0, "mean_Å": 1.96}}, "heights_Å": [7.8, 7.9, 7.9], "spacing_Å": 3.9, "hidden_share": 0.43, "widest_opening_Å": 6.7, "charge_e": -0.66, "dipole_e_Å": 0.8, "work_function_eV": 3.99}, {"molecules": 4, "per_nm2": 2.7, "bonds_to_the_face": {"O–Cu": {"for_each_molecule": 2.0, "mean_Å": 1.96}}, "heights_Å": [7.8, 7.9, 7.9, 8.0], "spacing_Å": 4.1, "hidden_share": 0.56, "widest_opening_Å": 6.7, "charge_e": -0.66, "dipole_e_Å": 0.95, "work_function_eV": 3.81}, {"molecules": 5, "per_nm2": 3.4, "bonds_to_the_face": {"O–Cu": {"for_each_molecule": 2.2, "mean_Å": 1.99}}, "heights_Å": [7.6, 7.7, 7.8, 7.9, 8.0], "spacing_Å": 4.2, "hidden_share": 0.71, "widest_opening_Å": 3.9, "charge_e": -0.66, "dipole_e_Å": 1.09, "work_function_eV": 3.63}, {"molecules": 6, "per_nm2": 4.0, "bonds_to_the_face": {"O–Cu": {"for_each_molecule": 2.2, "mean_Å": 2.0}}, "heights_Å": [7.8, 7.9, 7.9, 7.9, 8.0, 8.0], "spacing_Å": 4.2, "hidden_share": 0.82, "widest_opening_Å": 3.5, "charge_e": -0.67, "dipole_e_Å": 1.19, "work_function_eV": 3.5}, {"molecules": 7, "per_nm2": 4.7, "bonds_to_the_face": {"O–Cu": {"for_each_molecule": 2.6, "mean_Å": 2.05}}, "heights_Å": [7.6, 7.7, 7.7, 7.7, 7.9, 7.9, 8.0], "spacing_Å": 4.3, "hidden_share": 0.95, "widest_opening_Å": 1.1, "charge_e": -0.67, "dipole_e_Å": 1.36, "work_function_eV": 3.28}, {"molecules": 8, "per_nm2": 5.4, "is": "the full layer", "bonds_to_the_face": {"O–Cu": {"for_each_molecule": 2.6, "mean_Å": 2.06}}, "heights_Å": [7.6, 7.7, 7.7, 7.7, 7.7, 7.9, 7.9, 7.9], "spacing_Å": 3.8, "hidden_share": 0.99, "widest_opening_Å": 0.3, "charge_e": -0.67, "dipole_e_Å": 1.48, "work_function_eV": 3.13}, {"molecules": 9, "per_nm2": 6.1, "is": "one more than the full layer", "bonds_to_the_face": {"O–Cu": {"for_each_molecule": 2.6, "mean_Å": 2.05}}, "heights_Å": [7.5, 7.6, 7.7, 7.8, 7.8, 7.8, 7.9, 8.0, 8.0], "spacing_Å": 3.9, "hidden_share": 1.0, "widest_opening_Å": 0.3, "charge_e": -0.66, "dipole_e_Å": 1.5, "work_function_eV": 3.1}]}, "full_layer": {"criterion": "By our own criterion the layer is full once further molecules would each gain over 0.6 eV less than the first, on average. That is, roughly and within bounds of our own, how much more weakly a molecule could bind and still be taken up and stay at 200 °C.", "molecules": 8, "per_nm2": 5.4, "count_by_each_method_among_the_listed_coverages": {"r²SCAN+rVV10": 8, "rev-vdW-DF2": 8, "optB88-vdW": 8, "RPBE": 6}}, "values": [{"quantity": "the energy of adding the first molecule", "eV": {"r²SCAN+rVV10": -0.91, "rev-vdW-DF2": -0.62, "optB88-vdW": -0.77, "RPBE": 0.12}, "agreement": "The slab's 3 methods with dispersion agree on the sign, and span 0.29 eV, or 32% of r²SCAN+rVV10's value. RPBE, without dispersion, has the opposite sign to r²SCAN+rVV10."}, {"quantity": "the mean energy of adding a molecule, up to the full layer", "eV": {"r²SCAN+rVV10": -1.13, "rev-vdW-DF2": -0.76, "optB88-vdW": -1.03, "RPBE": 0.92}, "agreement": "The slab's 3 methods with dispersion agree on the sign, and span 0.37 eV, or 33% of r²SCAN+rVV10's value. RPBE, without dispersion, has the opposite sign to r²SCAN+rVV10."}], "notes": ["On a 3×3 mesh of k-points, r²SCAN+rVV10 moves the first molecule's energy by +0.00 eV (0%).", "On a 3×3 mesh of k-points, r²SCAN+rVV10 moves the full layer's mean energy by -0.01 eV (1%)."], "structure": {"about": "The full layer as r²SCAN+rVV10 relaxed it, in Å, without the hydrogens on carbon. The vacuum lies along +z.", "cell_in_the_plane": [[13.08, 0.0], [-6.54, 11.33]], "molecules": ["O 11.23 2.84 14.22; C 11.45 3.99 14.72; O 11.76 5.02 14.06; C 11.34 4.17 16.19; C 10.95 3.13 17.02; C 10.87 3.32 18.39; C 11.18 4.56 18.94; C 11.57 5.61 18.11; C 11.65 5.42 16.74", "O 0.75 8.68 14.18; C -0.42 8.77 14.62; O -1.47 8.76 13.87; C -0.65 8.88 16.08; C 0.43 8.87 16.97; C 0.19 8.98 18.33; C -1.11 9.11 18.81; C -2.18 9.16 17.92; C -1.95 9.05 16.56", "O -3.95 6.24 14.19; C -4.52 7.28 14.61; O -4.86 8.26 13.84; C -4.82 7.43 16.05; C -4.38 6.48 16.97; C -4.58 6.68 18.33; C -5.26 7.81 18.77; C -5.76 8.72 17.85; C -5.54 8.54 16.49", "O 4.90 8.90 14.19; C 4.25 9.89 14.58; O 3.86 10.85 13.81; C 3.89 10.02 16.01; C 4.22 9.01 16.91; C 3.96 9.17 18.26; C 3.36 10.34 18.72; C 3.00 11.33 17.82; C 3.26 11.18 16.47", "O 6.88 0.38 14.25; C 7.16 1.51 14.74; O 7.58 2.50 14.07; C 7.05 1.73 16.21; C 7.65 2.86 16.77; C 7.60 3.07 18.14; C 6.94 2.16 18.96; C 6.32 1.05 18.40; C 6.38 0.83 17.03", "O 4.77 3.77 14.10; C 5.09 4.82 14.74; O 5.43 5.92 14.21; C 5.02 4.73 16.23; C 4.42 3.61 16.82; C 4.29 3.56 18.19; C 4.75 4.60 18.99; C 5.34 5.70 18.40; C 5.48 5.77 17.03", "O 2.86 0.10 14.16; C 1.69 0.19 14.62; O 0.63 0.08 13.89; C 1.49 0.40 16.07; C 2.59 0.43 16.92; C 2.40 0.55 18.29; C 1.12 0.68 18.81; C 0.02 0.69 17.95; C 0.21 0.56 16.58", "O 1.98 5.62 13.86; C 1.60 4.64 14.60; O 1.20 3.54 14.13; C 1.62 4.83 16.06; C 2.06 6.05 16.59; C 2.04 6.23 17.97; C 1.59 5.23 18.81; C 1.17 4.02 18.28; C 1.19 3.82 16.91"], "atoms_of_the_face_that_they_are_bonded_to": "Cu -1.42 5.03 12.13; Cu -1.52 2.51 12.25; Cu 0.75 3.67 12.16; Cu 2.91 5.04 12.10; Cu 0.67 1.22 12.12; Cu 5.05 3.72 12.16; Cu -5.87 10.11 12.14; Cu 2.94 -0.02 12.17; Cu 7.27 2.53 12.13; Cu -3.69 8.78 12.12; Cu -1.48 10.03 12.15; Cu 7.21 0.01 12.27; Cu -3.64 6.22 12.19; Cu -1.45 7.54 12.15; Cu 0.80 8.77 12.18; Cu 2.87 10.08 12.09; Cu 11.54 -0.01 12.10; Cu 0.77 6.27 12.14; Cu 5.09 8.77 12.18; Cu 5.13 6.25 12.25; Cu 7.26 7.55 12.10"}, "run_times": ["search for a layer's packing with the learned potential PET-MAD and D3(BJ), 9 runs (122 to 234 atoms): 460 to 1,310 s each on 32 vCPUs (AMD EPYC).", "r²SCAN+rVV10 relaxation, with the learned potential PET-MAD choosing the steps, 3 runs (108 to 206 atoms): 92 to 522 s each on 16 vCPUs (AMD EPYC).", "r²SCAN+rVV10 single point, with a search for lower electronic states, 12 runs (108 to 234 atoms): 1,117 to 4,271 s each on 16 vCPUs (AMD EPYC, Intel Xeon).", "anneals by molecular dynamics, and relaxations with a learned potential, and not DFT, 9 runs (122 to 234 atoms): 110 to 220 s each on one shared H100.", "r²SCAN+rVV10 start of a relaxation, with the learned potential PET-MAD choosing the steps, 44 runs (122 to 234 atoms): 137 to 1,387 s each on 16 vCPUs (AMD EPYC, Intel Xeon).", "r²SCAN+rVV10 relaxation of a molecule in the DFT code, with the learned potential PET-MAD choosing the steps, 2 runs (2 to 15 atoms): 11 to 28 s each on 8 vCPUs (AMD EPYC).", "r²SCAN+rVV10 single point of a molecule in the DFT code, with a search for lower electronic states, 2 runs (2 to 15 atoms): 20 to 41 s each on 8 vCPUs (AMD EPYC).", "search for a layer's weakest molecule with the learned potential PET-MAD and D3(BJ) (220 atoms): 147 s on 16 vCPUs (Intel Xeon).", "rev-vdW-DF2 single point, with a search for lower electronic states, 11 runs (108 to 234 atoms): 618 to 3,885 s each on 16 vCPUs (AMD EPYC, Intel Xeon).", "optB88-vdW single point, with a search for lower electronic states, 11 runs (108 to 234 atoms): 463 to 2,450 s each on 16 vCPUs (AMD EPYC, Intel Xeon).", "RPBE single point, with a search for lower electronic states, 11 runs (108 to 234 atoms): 445 to 2,147 s each on 16 vCPUs (AMD EPYC, Intel Xeon).", "rev-vdW-DF2 single point of a molecule in the DFT code, with a search for lower electronic states, 2 runs (2 to 15 atoms): 18 to 83 s each on 8 vCPUs (AMD EPYC, Intel Xeon).", "optB88-vdW single point of a molecule in the DFT code, with a search for lower electronic states, 2 runs (2 to 15 atoms): 16 to 86 s each on 8 vCPUs (AMD EPYC, Intel Xeon).", "RPBE single point of a molecule in the DFT code, with a search for lower electronic states, 2 runs (2 to 15 atoms): 9 to 48 s each on 8 vCPUs (AMD EPYC, Intel Xeon).", "r²SCAN+rVV10 single point, with a search for lower electronic states, 3 runs (108 to 220 atoms): 913 to 1,453 s each on 32 vCPUs (AMD EPYC, Intel Xeon)."]}